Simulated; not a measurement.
{"formula": "RbPmTe4", "space_group": "P4/nbm", "property": "effective masses", "method": {"name": "r²SCAN+rVV10 without spin–orbit coupling or phonons, as the bare bands' conductivity masses, averaged over each edge's carriers at 300 K", "program": "Our DFT code and BoltzTraP2 26.3.1"}, "notes": ["A carrier's mass is the harmonic mean over directions.", "The distance to the next band is the least at one k-point, among the states within 0.1 eV of the edge.", "Spin–orbit coupling on its heavy atoms can change the masses markedly.", "Real 4f levels, which are left out, can lie within the gap, and then take the place of a band edge.", "Coordinates of k are in the reciprocal axes of the conventional cell.", "The remaining notes are on the crystal's structure and ground state.", "Pm is calculated as trivalent, with its 4f electrons held in the core, so their moment and levels are left out. Its PAW file is pslibrary's, regenerated with an added f projector that was set by agreement with VASP.", "Without spin–orbit coupling, a narrow gap in r²SCAN+rVV10 of a compound of Sb, Te, Hg or Tl can be too wide as well as too narrow.", "The ground state's values with spin–orbit coupling are our DFT code's without it, plus the changes that VASP finds in r²SCAN, since our DFT code can't add it with our PAW files that hold 4f electrons in the core."], "caution": "Some of these results are doubtful; see the notes after them.", "values": {"electron_mass_mₑ": 0.54, "electron_masses_by_direction_mₑ": {"in the ab plane": 0.38, "along c": 5.1}, "electron_density_of_states_mass_mₑ": 2.3, "effective_density_of_conduction_states_at_300_K_per_cm3": 8.7e+19, "conduction_bottom_at": "near k = (0.29, 0.29, 0)", "distance_to_the_next_conduction_band_eV": 0.2, "hole_mass_mₑ": 0.4, "hole_masses_by_direction_mₑ": {"in the ab plane": 0.27, "along c": 32}, "hole_density_of_states_mass_mₑ": 0.88, "effective_density_of_valence_states_at_300_K_per_cm3": 2.1e+19, "valence_top_at": "Γ", "distance_to_the_next_valence_band_eV": 0.72}, "structure": {"origin_choice": 2, "cell": {"a": 6.917, "c": 9.023}, "sites": [["Rb", "2a", 0.25, 0.25, 0], ["Pm", "2b", 0.25, 0.25, 0.5], ["Te", "8m", 0.107, 0.893, 0.2918]], "relaxed_in": "r²SCAN+rVV10", "starting_structure": "a calculated one from the Alexandria database"}, "ground_state": {"method": "r²SCAN+rVV10", "program": "our DFT code", "energy_above_hull_meV_per_atom": 0, "magnetic_order_without_4f_moments": "none"}, "notes_on_the_results": {"notes": ["The gap of these bands, 0.42 eV, is well under HSE06's with spin–orbit coupling, 0.71, so a light band's mass is probably too light."], "on_the_method": {"known_error": "These bands' gap is far from HSE06's, which our tests don't cover, and a light band's mass can then be off by a factor of two or more."}}, "run_times": {"this_property": ["Our DFT code, r²SCAN+rVV10 single point with band energies, 6 runs (12 atoms, 64 k-points): from 9 s (bands at 24 k-points) to 47 s (bands at 320 k-points) on 16 vCPUs (Intel Xeon), summing to 3.3 min.", "Our DFT code, r²SCAN+rVV10 single point with band energies (12 atoms, 64 k-points, bands at 1 k-point): 24 s on 4 vCPUs (Intel Xeon).", "BoltzTraP2, band interpolation and Boltzmann transport (12 atoms, 5 bands, 620 irreducible k-points): 11 s on 4 vCPUs (AMD EPYC).", "Together these used 55 vCPU-minutes."]}}